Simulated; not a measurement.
{"formula": "Rh4Ga3Si", "space_group": "I4/mmm", "property": "orbital make-up of the electronic states", "method": {"name": "r²SCAN, with Löwdin's projections of the states", "program": "our DFT code", "known_error": "In our tests on 61 crystals, our DFT code and VASP agreed within 0.05 eV on a centre and 1 point on a share nine times in ten, but another choice of orbitals often changes a share by 10 to 60% of itself, and typically moves a centre by 0.1 eV, or by 0.3 for an early metal's d and 0.7 for a metal's p."}, "notes": ["Our DFT code projects the states on free atoms' orbitals, made orthogonal by Löwdin's method, and our own script averages over energy, so counts and shares are approximate.", "A shell's centre is the mean energy of the middle 80% of its filled states, over all its element's atoms, and its marks are the means around their 10% and 90% points. Its count includes its share of the bonds, so a formally empty shell has one too.", "Energies are from the Fermi level, and states are counted down to −12 eV, or −17 for Ga 4s, Ga 4p and Si 3p. A shell may have gaps between its marks, so its centre is a mean and needn't be a level. Weight in a distant band can pull a mark far out, and the centre too.", "Densities of states are of both spins, and are converged to about 5%, except beside narrow peaks and in dips. Those at the Fermi level are averaged over about 0.1 eV, so beside a steep edge they take in its tail.", "The rest of the states lies in shells that aren't named, such as most elements' outer s, or in no orbital, as between the atoms. Most metals' empty p shells aren't projected on, so their neighbours' counts and shares take in part of that weight."], "values": {"filled_shells": {"Rh 4d": {"electrons_per_atom": 8.4, "centre_eV": -3.25, "lower_mark_eV": -6.0, "upper_mark_eV": -1.4}, "Ga 4s": {"electrons_per_atom": 1.0, "centre_eV": -8.19, "lower_mark_eV": -10.4, "upper_mark_eV": -3.9}, "Ga 4p": {"electrons_per_atom": 2.1, "centre_eV": -4.91, "lower_mark_eV": -9.2, "upper_mark_eV": -1.6}, "Si 3p": {"electrons_per_atom": 2.5, "centre_eV": -5.34, "lower_mark_eV": -8.5, "upper_mark_eV": -2.0}}, "states_at_the_fermi_level_per_eV_per_atom": 0.3, "mean_states_per_eV_per_atom_in_ranges_from_the_fermi_level": {"−1.5 to 0 eV": 0.35, "−0.3 to 0 eV": 0.3, "0 to 0.3 eV": 0.33, "0 to 1.5 eV": 0.42}, "shares_at_the_fermi_level_percent": {"Rh 4d": 57, "Ga 4p": 17, "Ga 4s": 10, "Si 3p": 6, "the rest": 10}, "states_at_the_fermi_level_per_eV_per_atom_of_its_element": {"Rh 4d": 0.34, "Ga 4s": 0.083, "Ga 4p": 0.14, "Si 3p": 0.15}}, "structure": {"cell": {"a": 4.076, "c": 12.895}, "sites": [["Rh", "8g", 0, 0.5, 0.1181], ["Ga", "2a", 0, 0, 0], ["Ga", "4e", 0, 0, 0.2485], ["Si", "2b", 0, 0, 0.5]], "relaxed_in": "r²SCAN", "starting_structure": "a calculated one from the Alexandria database"}, "ground_state": {"method": "r²SCAN", "program": "our DFT code", "energy_above_hull_meV_per_atom": 63, "magnetic_order": "none"}, "notes_on_the_results": {"notes": ["Within 1.5 eV of the Fermi level the density of states, per eV and atom and averaged over about 0.1 eV, is highest (0.73) at +0.80 eV. It stays above half of that from +0.58 to +1.33 eV. Within 1.5 eV of the Fermi level it is lowest (0.27) at −1.00 eV."]}, "run_times": {"this_property": ["Our DFT code, r²SCAN single point with density of states (8 atoms, 9×9×9 k-mesh, 17×17×17 k-mesh for the density of states): 31 s on 16 vCPUs (Intel Xeon)."]}}